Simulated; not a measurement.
{"formula": "Ba3Au2Si4", "space_group": "C2/m", "property": "optical response and colour of a metal", "method": {"name": "r²SCAN", "program": "dft", "known_error": "In our tests on 21 metals, its reflectance near 633 nm missed the measured one by 4 percentage points in the median, but by 19 to 28 in copper, TiN and AuAl₂, and in an earlier test by 38 in VN."}, "notes": ["The spectrum is that of independent particles, without local fields or spin–orbit coupling. The free electrons' damping isn't calculated, but taken as 0.1 eV. The transitions between bands are smeared by 0.1 eV, and their lifetimes, which would smooth peaks and dips, are left out.", "A reflectance is a flat surface's at normal incidence, and the colour is that of its mirror reflection in daylight. They and ε are means over polarisations. The film is free-standing and has that mean ε, and the sunlight is AM1.5G. The sphere is far smaller than the wavelength, and a value for a range is a mean over photon energy. The dip is the lowest clear local minimum from 390 to 750 nm, and its place is only rough.", "r²SCAN puts the filled d bands of Au too high, so any transitions from them begin too low, in a true metal by some tenths of an eV.", "The lowest plasmon is taken as the first energy at which ε₁ rises through zero with an ε₂ under 2, or under 5 if that zero is sharp. The strongest peak of energy loss can lie far higher. Over 8 eV ε₁ often grazes zero, so the plasmon can be many eV wide, and another zero could have counted. Its energy hasn't been tested against measurement."], "values": {"unscreened_plasma_energy_of_free_electrons_eV": 3.0, "least_unscreened_plasma_energy_over_polarisations_eV": 1.46, "polarisation_of_plasmon_and_onset": "in the direction in which the crystal conducts best", "lowest_plasmon_eV": 11.2, "interband_onset_eV": null, "reflectance_percent": {"450 nm": 36, "550 nm": 33, "633 nm": 41, "650 nm": 42}, "permittivity_at_633_nm": {"ε1": 1.1, "ε2": 8.7}, "dip_in_reflectance": {"wavelength_nm": 530, "reflectance_percent": 33}, "interband_ε2": {"0.5 eV": 30, "0.75 eV": 23, "1 eV": 14, "1.25 eV": 12, "1.5 eV": 14, "2 eV": 8.1, "3 eV": 11, "5 eV": 7.6}, "colour_CIELAB": {"L*": 66, "a*": 7, "b*": -1, "C*": 7}, "sunlight_absorbed_by_an_opaque_piece_percent": 57, "daylight_through_a_10_nm_film_percent": 48, "width_of_hyperbolic_range_eV": 0.0, "absorption_of_a_small_sphere_in_water_um2_per_um3": {"400 to 700 nm": 16, "700 to 1350 nm": 7.5}, "mean_interband_ε2_from_800_to_2500_nm": 18}, "structure": {"cell": {"a": 12.559, "b": 4.255, "c": 9.011, "beta": 93.11}, "sites": [["Ba", "2a", 0, 0, 0], ["Ba", "4i", 0.3324, 0, 0.3328], ["Au", "4i", 0.3902, 0, 0.7212], ["Si", "4i", 0.051, 0, 0.3935], ["Si", "4i", 0.2779, 0, 0.9422]], "relaxed_in": "r²SCAN", "starting_structure": "a calculated one from the Alexandria database"}, "ground_state": {"method": "r²SCAN", "program": "dft", "energy_above_hull_meV_per_atom": 43, "magnetic_order": "none"}, "notes_on_the_results": {"notes": ["The free electrons' plasma energy is 3.00 eV (3.8 along b, 3.2 at 36° from c and 1.5 at 40° from a). The plasmon is given for light polarised in the direction in which the crystal conducts best. That polarisation's ε₁ first rises through zero at 2.22 eV, but with an ε₂ of 8.5 that is too damped to count as a plasmon. The lowest zero that is sharp, or has little loss, is the plasmon at 11.20 eV.", "Up to 8 eV, the mean ε₂ of the transitions between bands has a local peak of 11 at 3.1 eV. For light polarised in the direction in which the crystal conducts best, the ε₂ of the transitions between bands is already over 1 at 0.3 eV, the lowest energy that is looked at, so no onset is given. A clear window, in which it stays under 1 just above the plasmon, is looked for only where the plasmon lies under 5 eV.", "At 633 nm, by axis, ε is −2.6 + 9.7i at 28° from c, −1.9 + 13i along b and 7.7 + 3.8i at 31° from a. Depending on the polarisation, the reflectance runs from 25 to 49%, a contrast of 24 points.", "The absorption of a small sphere of it in water has no strong, clear peak between 0.5 and 5 eV, but rises to 62 μm² per μm³ by 5 eV. The sphere's plasmon needs ε₁ near −3.5 and a small ε₂.", "From 3.05 eV to 5.46 eV, ε₁ is negative for one polarisation and positive for another, and that is the widest of several such stretches. But to count as hyperbolic it has to be larger in size than ε₂ in both, and no such range is 0.05 eV wide. Within that stretch it comes nearest at 4.44 eV, where ε is −2.0 + 7.2i at 34° from c and 6.0 + 8.5i at 37° from a."]}, "run_times": {"this_property": ["r²SCAN single point with independent-particle optics (9 atoms, 240 k-points, 125 bands, k·p interpolation between the k-points): 1.7 min on 4 vCPUs (AMD EPYC)."]}}